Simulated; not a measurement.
{"formula": "Ba4BiTe2Br", "space_group": "I4/mmm", "property": "band gap", "method": {"name": "HSE06, without phonons or spin–orbit coupling, but for the values that name the coupling", "program": "dft", "known_error": "In our tests on 56 compounds of Tl, Pb or Bi, HSE06 without spin–orbit coupling missed the measured gap by 0.5 eV on average, and was usually too wide."}, "notes": ["The change that spin–orbit coupling makes to the gap is from HSE06 made self-consistent with it.", "The gap with the coupling is the one to compare with measurement.", "In our tests on 16 gaps under 4 eV, HSE06 with the coupling was 0.2 eV narrower than measured on average, and it can be 1 eV narrower in an ionic crystal.", "Coordinates of k are in the reciprocal axes of the conventional cell.", "The remaining notes are on the crystal's structure and ground state.", "The ground state's two gaps alone don't show whether spin–orbit coupling has inverted the bands."], "caution": "Some of these results are doubtful; see the notes after them.", "structure": {"cell": {"a": 6.984, "c": 14.032}, "sites": [["Ba", "4c", 0, 0.5, 0], ["Ba", "4e", 0, 0, 0.2445], ["Bi", "2a", 0, 0, 0], ["Te", "4d", 0, 0.5, 0.25], ["Br", "2b", 0, 0, 0.5]], "relaxed_in": "r²SCAN+rVV10", "starting_structure": "a calculated one from the Alexandria database"}, "values": {"band_gap_eV": 1.02, "gap_type": "indirect, but nearly direct", "valence_top_at": "zone-boundary point k = (0, 0, 1)", "conduction_bottom_at": "Γ", "least_direct_gap_eV": 1.04, "least_direct_gap_at": "zone-boundary point k = (0, 0, 1)", "band_gap_with_spin_orbit_eV": 0.57, "gap_type_with_spin_orbit": "direct, or nearly so", "least_direct_gap_with_spin_orbit_eV": 0.57}, "ground_state": {"method": "r²SCAN+rVV10", "program": "dft", "energy_above_hull_meV_per_atom": 20, "band_gap_eV": 0.72, "band_gap_with_spin_orbit_eV": 0.32, "magnetic_order": "none"}, "notes_on_the_results": {"notes": ["In so narrow a gap the coupling may have inverted the bands, which this calculation doesn't check."]}, "run_times": {"this_property": ["HSE06 single point with band energies, 2 runs (8 atoms, bands at 3 k-points): 9 s (3×3×3 k-mesh) and 26 s (75 k-points) on 16 vCPUs.", "HSE06+SOC single point with band energies (8 atoms, 3×3×3 k-mesh, bands at 1 k-point): 90 s on 16 vCPUs (Intel Xeon).", "Together these used 33 vCPU-minutes."]}}